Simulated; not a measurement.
{"formula": "CsBiGeCl6", "space_group": "P312", "property": "relaxed structure and formation energy", "method": {"name": "r²SCAN+rVV10", "program": "dft"}, "notes": ["The values with spin–orbit coupling rest on a further run, with no atom moved. All the others leave it out. In our tests on four compounds of Pb, formation energies lay 0.12 eV per atom below measured enthalpies on average without the coupling, and 0.03 below with it.", "The hull is built from a list of measured and predicted phases of these elements, in the same method. Most of those were relaxed by a learned potential and then loosely by DFT, which in a few left the potential's cell as it was.", "Without spin–orbit coupling, which lowers free atoms of Tl, Pb, Bi and Po, the cohesive energy is too high.", "Our list of phases has no other structure of this formula, so none was compared.", "Without spin–orbit coupling, the gap in r²SCAN+rVV10 of a compound of Pb, Bi or Po can be far wider than the real one, as it is in PbTe and Bi₂Te₃.", "With spin–orbit coupling a gap in r²SCAN+rVV10 is usually too narrow, so it needn't be nearer the real one than the gap without."], "values": {"formation_energy_eV_per_atom": -1.373, "energy_above_hull_meV_per_atom": 69, "cohesive_energy_eV_per_atom": 3.07, "band_gap_eV": 3.45, "gap_is_direct": false, "least_direct_gap_eV": 3.49, "density_g_per_cm3": 3.27, "volume_Å3_per_atom": 35.4, "magnetic_order": "none", "formation_energy_with_spin_orbit_eV_per_atom": -1.323, "band_gap_with_spin_orbit_eV": 2.65, "least_direct_gap_with_spin_orbit_eV": 2.66, "dimensions_of_bonding": 3, "is_polar": false, "nearest_neighbours_Å": {"Ge–Cl": 2.67, "Bi–Cl": 2.72, "Cs–Cl": 3.43}, "neighbours": {"Cs": "6 Cl at 3.43 Å [CsCl₆ octahedron, angles 83 to 98°]", "Ge": "6 Cl at 2.67 Å [GeCl₆ octahedron, angles 85 to 99°]", "Bi": "6 Cl at 2.72 Å [BiCl₆ octahedron, angles 83 to 99°]", "Cl": "1 Ge at 2.67 Å, 1 Bi at 2.72 Å (Ge–Cl–Bi 96°) and 1 Cs at 3.43 Å"}, "lowest_mixture_of_other_formulas": [{"formula": "CsBi2Cl7", "space_group": "Pnma", "share_of_atoms": 0.556, "formation_energy_eV_per_atom": -1.507, "structure_is_by_analogy": true}, {"formula": "CsGeCl3", "space_group": "R3m", "share_of_atoms": 0.278, "formation_energy_eV_per_atom": -1.599, "structure_is_from": "the Materials Project"}, {"formula": "GeCl4", "space_group": "P2_1/c", "share_of_atoms": 0.139, "formation_energy_eV_per_atom": -1.155, "structure_is_from": "the Materials Project"}, {"formula": "Ge", "share_of_atoms": 0.028}], "energy_above_that_mixture_meV_per_atom": 69}, "structure": {"cell": {"a": 6.964, "c": 7.587}, "sites": [["Cs", "1a", 0, 0, 0], ["Ge", "1d", "1/3", "2/3", 0.5], ["Bi", "1f", "2/3", "1/3", 0.5], ["Cl", "6l", 0.3729, -0.0052, 0.7076]], "relaxed_in": "r²SCAN+rVV10", "before_relaxation": {"source": "a guess, made by putting other elements into a known structure and scaling its cell", "space_group": "P312", "cell": {"a": 7.285, "c": 7.405}, "sites": [["Cs", "1a", 0, 0, 0], ["Ge", "1d", "1/3", "2/3", 0.5], ["Bi", "1f", "2/3", "1/3", 0.5], ["Cl", "6l", 0.3855, 0.0179, 0.7117]]}}, "notes_on_the_results": {"notes": ["DFT reaches this structure both by itself and after a learned potential has taken the relaxation's first steps. No distortion of lower symmetry was looked for, except any that an order of spins or orbitals brings, so the crystal may be unstable against one.", "Through its 6 Cl, Ge shares edges with 3 Bi. Through its 6 Cl, Bi shares edges with 3 Ge. That count leaves out Cs.", "The formation energy is relative to bcc Cs, rhombohedral Bi, diamond Ge and Cl₂ molecules.", "No moments survive from a start with parallel spins.", "The band gap is indirect, from a point near k = (0.67, −0.33, 0.4) to A. The least direct gap lies at A. Here k is in the reciprocal axes of the conventional cell."], "on_the_method": {"known_error": "On compounds with a large volume per atom in our tests, it missed measured formation enthalpies by 0.06 eV per atom and volumes by 1.7% on average. Its competing phases and elements may have used any of our builds. Put on one zero, their energies agreed within 0.13 meV per atom in nine of ten, but about one magnetic run in fifty ended in another state."}}, "run_times": {"relaxation_and_ground_state": ["The learned potential PET-MAD, first guess at the structure, which DFT may not use (9 atoms): 13 s on 4 vCPUs (Intel Xeon).", "r²SCAN+rVV10 single point, 3 runs (9 atoms): from 8 s (3×3×3 k-mesh) to 20 s (48 k-points, spin-polarised) on 4 vCPUs (Intel Xeon), summing to 45 s.", "r²SCAN+rVV10 relaxation, 2 runs (9 atoms): 14 s (3×3×3 k-mesh, 5 steps) and 20 s (48 k-points, 7 steps) on 4 vCPUs (Intel Xeon).", "r²SCAN+rVV10 relaxation (9 atoms, 150 k-points, 2 steps): 8 s on 16 vCPUs (Intel Xeon).", "r²SCAN+rVV10 single point with band energies, 2 runs (9 atoms, 48 k-points): 18 s (bands at 10 k-points) and 19 s (bands at 34 k-points) on 4 vCPUs (Intel Xeon).", "r²SCAN+rVV10+SOC single point with band energies, 2 runs (9 atoms, 3×3×3 k-mesh): 7 s (with a search for the band edges over many further k-points) and 10 s (bands at 9 k-points) on 16 vCPUs (Intel Xeon).", "Together these used 15 vCPU-minutes."]}}